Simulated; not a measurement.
{"formula": "Pr2Te4O11", "space_group": "C2/c", "property": "relaxed structure and ground state", "method": {"name": "vdW-DF2", "program": "VASP 6.6.1", "in_general": "The crystal is relaxed with density functional theory in VASP, a plane-wave PAW code, using vdW-DF2, a nonlocal van der Waals functional, with spin. DFT starts from a learned potential's guess (PET-MAD or PET-OMat) where that lies near the starting structure, and from the starting structure too where the guess goes far. A few collinear magnetic orders are tried wherever a moment survives, and the relaxation keeps the starting symmetry unless such an order lowers it. All this is at 0 K, for perfectly ordered crystals, without zero-point energy, spin–orbit coupling or a Hubbard U. VASP gives the energies, forces and stresses, and our own optimiser moves the atoms and the cell, with the stress corrected for the finite cutoff.", "caveats": ["Holding 4f in the core can leave false steps in formation energy against La and Lu, which keep it in the valence. We haven't measured them in vdW-DF2. A frozen 4f shell overstates the lanthanides' contraction. In our r²SCAN tests against measured cells, insulators' volumes were typically 2% too large with Pr or Nd and 1 to 2% too small with Dy to Tm, against 0.5% too large with Y, La or Lu.", "Pr's filled 4f level can really lie above the anions' bands, and narrow the gap greatly. Pr₂O₃'s measured optical gap is 3.9 eV (quoted by Boust et al., arXiv:2110.00400), while in our test HSE06 gave 5.3 with that shell frozen.", "Our PAW files hold the 4f electrons of Pr in the core, as those of a trivalent ion, so its 4f moments and levels are left out unless a method treats that shell by name."]}, "notes": ["Pr is calculated as trivalent, with its 4f electrons held in the core, so their moment and levels are left out."], "values": {"volume_Å3_per_atom": 16.98, "density_g_per_cm3": 5.57, "formation_energy_eV_per_atom": -2.01, "band_gap_eV": 3.18, "least_direct_gap_eV": 3.26, "magnetic_order_without_4f_moments": "none"}, "structure": {"cell": {"a": 13.133, "b": 5.41, "c": 16.893, "beta": 105.87}, "sites": [["Pr", "8f", 0.1189, 0.2453, 0.0374], ["Te", "8f", 0.1178, 0.2312, 0.701], ["Te", "8f", 0.1321, 0.2265, 0.3741], ["O", "4e", 0, 0.6403, 0.25], ["O", "8f", 0.0269, 0.095, 0.6002], ["O", "8f", 0.0716, 0.3808, 0.4534], ["O", "8f", 0.148, 0.4473, 0.1716], ["O", "8f", 0.2077, 0.0343, 0.944], ["O", "8f", 0.2484, 0.442, 0.3717]], "relaxed_in": "vdW-DF2", "starting_structure": "a measured one from the Crystallography Open Database", "before_relaxation": {"space_group": "C2/c", "cell": {"a": 12.688, "b": 5.236, "c": 16.292, "beta": 106.05}, "sites": [["Pr", "8f", 0.1189, 0.2442, 0.0376], ["Te", "8f", 0.1198, 0.2296, 0.703], ["Te", "8f", 0.1295, 0.2224, 0.3714], ["O", "4e", 0, 0.6458, 0.25], ["O", "8f", 0.0266, 0.0948, 0.6014], ["O", "8f", 0.0724, 0.3795, 0.4528], ["O", "8f", 0.1476, 0.4453, 0.1727], ["O", "8f", 0.2068, 0.0394, 0.9422], ["O", "8f", 0.2495, 0.4336, 0.3703]]}}, "measured": ["Measured at an unlisted temperature: a = 12.688 Å, b = 5.236 Å, c = 16.292 Å and β = 106.05° (Ijjaali et al., Journal of Alloys and Compounds 354, 115, 2003; COD 1531569). The relaxed volume is 11.0% larger. In the measured cell, the relaxed fractional coordinates put every atom within 0.06 Å of its measured place."], "notes_on_the_results": {"notes": ["Relaxed Pr₂Te₄O₁₁: space group C2/c, 34 atoms in the primitive cell, 16.98 Å³ per atom, 5.57 g/cm³", "Neighbours: Pr has 8 O at 2.45 to 2.70 Å. Te1 has 3 O (1 at 1.88, 1 at 1.94 and 1 at 2.06 Å) [TeO₃ trigonal pyramid]. Te2 has 3 O (1 at 1.92 and 2 at 1.93 Å) [TeO₃ trigonal pyramid]. O1 has 2 Te at 2.06 Å (141° apart). O2, O3 and O5 have 1 Te at 1.92 to 1.94 Å and 2 Pr at 2.45 to 2.70 Å. O4 and O6 have 1 Te at 1.88 to 1.93 Å and 1 Pr at 2.45 to 2.57 Å. The shortest Pr–Pr distance is 3.98 Å.", "Formation energy: −2.010 eV per atom, from double hcp Pr (space group P6_3/mmc), trigonal Te (space group P3_121) and O₂ molecules.", "Holding 4f in the core can leave false steps in formation energy against La and Lu, which keep it in the valence. We haven't measured them in vdW-DF2. A frozen 4f shell overstates the lanthanides' contraction. In our r²SCAN tests against measured cells, insulators' volumes were typically 2% too large with Pr or Nd and 1 to 2% too small with Dy to Tm, against 0.5% too large with Y, La or Lu. Pr's filled 4f level can really lie above the anions' bands, and narrow the gap greatly. Pr₂O₃'s measured optical gap is 3.9 eV (quoted by Boust et al., arXiv:2110.00400), while in our test HSE06 gave 5.3 with that shell frozen.", "Magnetism: no moments survive from a start with parallel spins. Pr's 4f moment is left out, since its 4f electrons are held in the core.", "Band gap (vdW-DF2): 3.18 eV, indirect, from Γ to a point near k = (0, 0.58, 0). The least direct gap is 3.26 eV, at Γ. Here k is in the reciprocal axes of the conventional cell."]}, "run_times": {"this_calculation": ["The learned potential PET-OMat, first guess at the structure, which DFT may not use (34 atoms): 18 s on 4 vCPUs (AMD EPYC).", "VASP, vdW-DF2 single point, 2 runs (34 atoms): 1.9 min (12 k-points, spin-polarised, light settings) and 2.3 min (36 k-points) on 32 vCPUs.", "The learned potential PET-OMat, finite-difference Hessian to precondition DFT's relaxation (34 atoms): 20 s on 4 vCPUs (AMD EPYC).", "VASP, vdW-DF2 relaxation (34 atoms, 12 k-points, 6 steps): 6.7 min on 32 vCPUs (AMD EPYC).", "VASP, vdW-DF2 single point with band energies (34 atoms, 25 k-points, bands at 69 k-points): 9.0 min on 32 vCPUs (AMD EPYC).", "Together these used 11 vCPU-hours."]}}